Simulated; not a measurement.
{"formula": "Gd2YNi3Al3", "space_group": "Amm2", "property": "electric field gradients and quadrupole couplings", "method": {"name": "r²SCAN", "program": "our DFT code", "known_error": "In our tests on 74 crystals, none a known magnet or with a U, 83 quadrupole couplings lay typically 10% from the measured ones, but small ones can be far off, and in four salts with nearly degenerate d orbitals Fe's Mössbauer splittings were mostly 1.6 to 3 times too large."}, "notes": ["The gradients are for atoms at rest. Vzz is the tensor's principal value of largest size. A coupling is the size of eQVzz/h, for the isotope's tabulated quadrupole moment Q (Stone, IAEA, INDC(NDS)-0833, 2021). A site's number counts its element's sites in the structure's order.", "Spin–orbit coupling is left out, which can move the gradients at and beside Gd. In our tests it moved some heavy elements' by next to nothing, and Bi's in Bi₂Se₃ by over half.", "The gradient at Gd is less sure than the known error says: in our tests on three metals, Gd's was 0.4 to 1.6 times the measured one.", "The gradients are those of the magnetic state, whose order, uneven filling of the orbitals or slight distortion can give a site a gradient or an asymmetry that the structure's symmetry forbids. Where it makes a site's atoms differ, the largest is given. An NQR line leaves out the hyperfine field of that order, which would split it.", "The remaining notes are on the crystal's structure and ground state.", "r²SCAN can choose the wrong magnetic order in a metal."], "caution": "Some of these results are doubtful; see the notes after them.", "values": {"sites": {"Gd": {"Vzz_1e21_V_per_m2": 10.0, "asymmetry": 0.62, "isotope": "155Gd", "quadrupole_coupling_size_MHz": 307, "highest_NQR_line_MHz": 163}, "Y": {"Vzz_1e21_V_per_m2": 2.88, "asymmetry": 0.93}, "Ni1": {"Vzz_1e21_V_per_m2": -2.12, "asymmetry": 0.36, "isotope": "61Ni", "quadrupole_coupling_size_MHz": 8.31, "highest_NQR_line_MHz": 4.24}, "Ni2": {"Vzz_1e21_V_per_m2": 6.72, "asymmetry": 0.1, "isotope": "61Ni", "quadrupole_coupling_size_MHz": 26.3, "highest_NQR_line_MHz": 13.2}, "Al1": {"Vzz_1e21_V_per_m2": -1.09, "asymmetry": 0.47, "Vzz_axis": "along a", "isotope": "27Al", "quadrupole_coupling_size_MHz": 3.87, "highest_NQR_line_MHz": 1.12}, "Al2": {"Vzz_1e21_V_per_m2": -0.86, "asymmetry": 0.43, "Vzz_axis": "along a", "isotope": "27Al", "quadrupole_coupling_size_MHz": 3.07, "highest_NQR_line_MHz": 0.889}}}, "structure": {"cell": {"a": 3.983, "b": 11.979, "c": 6.864}, "sites": [["Gd", "4d", 0, 0.2085, 0], ["Y", "2a", 0, 0, 0.3745], ["Ni", "2a", 0, 0, 0.7925], ["Ni", "4e", 0.5, 0.1675, 0.2915], ["Al", "2b", 0.5, 0, 0.0235], ["Al", "4e", 0.5, 0.1148, 0.6741]], "relaxed_in": "r²SCAN", "starting_structure": "a calculated one from the Open Quantum Materials Database"}, "ground_state": {"method": "r²SCAN", "program": "our DFT code", "energy_above_hull_meV_per_atom": 6, "magnetic_order": "antiferromagnetic"}, "notes_on_the_results": {"notes": ["By Löwdin's projections, Al1's p orbital along the axis of Vzz holds 0.88 electrons, and the two across it 0.79 each on average; Al2's p orbital along the axis of Vzz holds 0.87 electrons, and the two across it 0.79 each on average. These counts move charge from anions to cations, so they compare only between sites with like neighbours, and to about 0.03 electron. In our tests an imbalance of under 0.2 electron followed the gradient poorly.", "The gradient at Ni1 and Ni2 is less sure than the known error says. In our repeats of gradients over 0.3 × 10²¹ V/m² that passed our other checks, our DFT code's and VASP's sizes differed by over a quarter at 17 of 48 sites of Ni and 12 of 44 of Ir, against 4% of all others.", "At Gd, Y, Ni1 and Ni2, a coarser mesh of k-points may change the gradient by up to a quarter, or by 0.04 × 10²¹ V/m² where it is small.", "Where the asymmetry is near 1, Vzz's sign and axis say little."]}, "run_times": {"this_property": ["Our DFT code, r²SCAN single point with electric field gradients, 2 runs (18 atoms, spin-polarised): 38 s (300 k-points) and 2.0 min (576 k-points) on 16 vCPUs.", "Our DFT code, r²SCAN single point (18 atoms, 300 k-points, spin-polarised): 2.2 min on 16 vCPUs (Intel Xeon).", "Together these used 77 vCPU-minutes."]}}